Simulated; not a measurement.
{"step": "Al(CH3)2Cl2* → Al(CH3)2Cl* + Cl*", "face": "RuAl(110)", "about": "Part of a network of reactions for the thermal atomic layer deposition of RuAl on itself. The slab was cut from the crystal at rev-vdW-DF2's lattice (a = 2.993 Å), and is 6.3 Å thick, with its lowest 50% of atoms held and Al and Ru outermost. In rev-vdW-DF2 its surface energy is 42% above that of the lowest face that was tried, (100), at chemical potentials midway between those of the film's equilibria with its two neighbouring solids. In rev-vdW-DF2's tests of this slab with Cl, CO and an adatom, a finer k-mesh than the energies' moved an energy of adsorption by up to 0.007 eV (0.4%), a wider cell (where the site was the same) by 0.01 eV (0.6%), and more held layers by 0.05 eV (2.7%), where the percentages are of those energies' mean size. The clean slab has no moment in rev-vdW-DF2, but r²SCAN+rVV10 has a magnetic state that is 1 meV an atom lower, which isn't used.", "method": "Plane-wave PAW DFT in our DFT code. rev-vdW-DF2 made the structures and vibrations, from starts that learned potentials proposed, and r²SCAN+rVV10, optB88-vdW and RPBE are single points on those structures. optB88-vdW is close kin to rev-vdW-DF2, so their agreement shows little, and RPBE has no dispersion, so it binds large fragments too weakly. A star marks what is adsorbed. Each fragment is alone in its cell on a clean face, where a film that grows is crowded and rough. Energies are electronic, with no zero-point energy unless they say so. The slab is Al32Ru32, with its lowest 32 atoms held, in a cell of 1.01 nm² by 25 Å, with a dipole correction. Its k-mesh is 2×2 shifted for structures and 3×3 for energies, which are extrapolated from a Gaussian smearing of 0.2 eV. Each energy had a search for lower electronic states. rev-vdW-DF2's also tested for a magnet, and the other methods have spin only where it found one. Wavenumbers are with the slab held still, so by the reduced mass the stretch of a bond to one of its atoms is too low, by up to about half where that atom is much the lighter. Reactants and products are each at their lowest found, and apart, from runs that aren't among those timed here. For a metal complex that any cycle doses, a whole silane, H2, O2, O3 and N2O, that is only among the forms in which it lands from the gas. Atoms count as bonded within 1.22 times the sum of their covalent radii plus 0.1 Å, and hollows of different stacking aren't told apart.", "search": "The learned potential PET-MAD began 18 scans and 40 guesses with the bonds half made, and refined the lowest, which it also tried at 24 other places. Another learned potential climbed from 32 copies of the lowest tops. DFT tried 2 of the lowest paths, and a lower one may exist. Moves between sites and conformers are taken to be faster than the step. One calculator jumped between all these structures, which is the likely cause of any warning on its trajectory's energy.", "known_errors": ["Against 15 barriers of small molecules on Ru, Rh, Ir and NiAl, derived from measurements (three are those of functionals that match molecular beams, one of them RPBE), the mean absolute error was 0.41 eV (46% of the mean size) in rev-vdW-DF2, 0.50 (55%) in r²SCAN+rVV10, 0.35 (39%) in optB88-vdW and 0.16 (18%) in RPBE. On average rev-vdW-DF2 put the 7 from the gas 0.56 eV (77%) too low, the 5 splittings on the surface 0.29 eV (31%) too low and the 3 recombinations 0.28 eV (22%) too high. In rev-vdW-DF2, 29 differences between them of over 0.2 eV (0.87 on average) were 58% off, and 86% had the right sign. So rev-vdW-DF2 missed our pass mark (0.2 eV and 25%, with differences under 50% off and 85% right in sign). RPBE met it. Trends between faces are barely tested. No measured case had a halogen, a precursor or a large ligand, or was on Mo or a silicide.", "In all 26 whole reactions that were checked against tabulated enthalpies (of metal halides, carbonyls and RuO₄), all four methods put the way from the gaseous precursor to the film too far uphill, by a mean 1.6 to 1.9 eV a molecule (47% to 57% of the mean size). Their spread doesn't show this error, and how it's shared among the steps is unknown.", "A random 162 steps were searched again on PET-MAD alone, about three times as hard and from another seed. In rev-vdW-DF2 its top was over 0.1 eV lower (about 14% of a typical barrier) in 24, and that much higher in 11. Only 10 of the lower ones were converged saddles that lead to the products, and those were at most 0.5 eV lower.", "As a test of the program alone, VASP made r²SCAN+rVV10 single points on the same structures for 1099 steps of smaller fragments without spin. Its barriers differed from our DFT code's by a mean 0.004 eV (0.6% of their mean size), and by at most 0.03."], "outcome": "In DFT a rough band between a minimum of the reactants and one of the products showed no saddle above both, so the top is the highest minimum on it.", "top_above_the_reactants_eV": {"rev-vdW-DF2": -0.03, "r²SCAN+rVV10": -0.05, "optB88-vdW": -0.08, "RPBE": -0.07, "range": "0.05 eV, of values near zero (0.05 eV without RPBE)"}, "reaction_energy_eV": {"rev-vdW-DF2": -0.31, "r²SCAN+rVV10": -0.4, "optB88-vdW": -0.34, "RPBE": -0.41, "range": "0.10 eV, 27% of their mean size (0.09 eV without RPBE)", "signs": "agree"}, "rates": {"about": "By transition-state theory, at kT/h over the highest in free energy of the top and the two sides, with no tunnelling, diffusion or count of equivalent paths. Where two fragments meet, a constant is per site, and is to be multiplied by both coverages. The adsorbate's atoms vibrate harmonically on a rigid slab, with imaginary modes and those under 50 cm⁻¹ raised to that, which understates the entropy of what is loosely bound.", "°C": [200, 300, 400], "forward": "In every method its free energy only falls, so it's at the theory's ceiling of kT/h, about 1e13 per s.", "backward": {"rev-vdW-DF2_zero_point_change_to_the_top_eV": -0.03, "rev-vdW-DF2_prefactor_over_the_top_at_300_°C_per_s": "1.4e+14", "log10_rate_constant_per_s": {"rev-vdW-DF2": [10.0, 10.6, 11.0], "r²SCAN+rVV10": [9.0, 9.7, 10.3], "optB88-vdW": [9.6, 10.3, 10.7], "RPBE": [8.9, 9.7, 10.2], "range": [1.1, 0.9, 0.8], "range_without_RPBE": [1.0, 0.9, 0.7]}}}, "in_rev-vdW-DF2": {"apart": {"Al(CH3)2Cl2*": "Al to 1 Al and 1 Ru; C to 2 Ru; H to 1 Ru; Cl to 1 Ru; Cl to 1 Al and 1 Ru", "Al(CH3)2Cl*": "Al to 1 Al and 2 Ru; C to 1 Ru; Cl to 1 Ru", "Cl*": "Cl to 1 Al and 2 Ru"}, "along_the_path": {"before": {"eV_against_the_top_on_the_structures_mesh": 0.0, "parting_Al1–Cl10_Å": 3.14, "bonded": "Al to 2 Al and 2 Ru; Cl to 1 Al and 2 Ru (×2)"}, "top": {"eV_against_the_top_on_the_structures_mesh": 0.0, "parting_Al1–Cl10_Å": 3.14, "bonded": "Al to 2 Al and 2 Ru; Cl to 1 Al and 2 Ru (×2)"}, "after": {"eV_against_the_top_on_the_structures_mesh": -0.06, "parting_Al1–Cl10_Å": 3.16, "bonded": "Al to 2 Al and 2 Ru; Cl to 1 Al and 2 Ru (×2)"}}, "at_the_top": {"bonds_to_the_slab_Å": {"Al1–Ru(s)": [2.65, 2.65], "Al1–Al(s)": [2.96, 3.1], "Cl10–Ru(s)": [2.48, 2.5], "Cl10–Al(s)": [2.54], "Cl11–Ru(s)": [2.48, 2.5], "Cl11–Al(s)": [2.54]}, "own_bonds_Å": {"Al1–C2": 1.98, "Al1–C6": 2.0}, "bader_charge_e": -0.6, "bader_charges_e": {"Al1": 2.04, "C2": -0.69, "C6": -0.71, "Cl10": -0.6, "Cl11": -0.6}, "work_function_eV": {"clean": 4.91, "with_it": 5.08}, "d_band_centre_of_the_bonded_atoms_when_clean_eV": -0.83, "largest_move_of_a_slab_atom_Å": 0.15, "wavenumbers_cm-1": "54i 49 51 63 67 81 118 134 143 155 161 175 206 217 224 539 573 576 629 646 686 1153 1162 1383 1384 1386 1392 2908 2909 2981 2983 2985 2988", "structure_Å": "Al1 0.00 0.00 2.22; C2 1.31 -0.93 3.39; H3 1.81 -0.18 4.03; H4 2.09 -1.50 2.86; H5 0.78 -1.63 4.05; C6 -1.41 1.01 3.21; H7 -1.22 0.93 4.30; H8 -1.44 2.08 2.96; H9 -2.42 0.61 3.03; Cl10 1.36 2.82 1.96; Cl11 -2.19 -2.22 1.97; Al(s) -1.59 1.13 0.00; Al(s) 1.76 -1.24 -0.01; Ru(s) -0.80 -1.35 0.09; Ru(s) 1.02 1.21 0.09; Al(s) 0.00 3.68 0.00; Ru(s) 2.69 3.55 0.00; Al(s) -3.46 -1.22 0.01; Ru(s) -2.45 -3.71 0.00"}}, "notes": ["Past the top further bonds part, to give Al(CH3)2* + 2 Cl*, so the path doesn't end at the equation's products, and any backward rate follows only from detailed balance.", "In rev-vdW-DF2, r²SCAN+rVV10, optB88-vdW, RPBE the top lies below the reactants or the products, so the barrier is only the rise to the higher of those."], "doubts": ["Some of these results are doubtful; see the notes after them."], "notes_on_the_results": {"doubts": ["Al(CH3)2Cl2* is 0.29 eV higher in rev-vdW-DF2 in the lowest pose found with no bond past the usual limit."]}, "run_times": ["a search for a fragment's poses with the learned potential PET-MAD (75 atoms): 730 s on 16 vCPUs (AMD EPYC).", "a search for a step's saddles with the learned potential PET-MAD (75 atoms): 978 s on 16 vCPUs (AMD EPYC).", "rev-vdW-DF2 search for a saddle and its ends in our DFT code, with the learned potential PET-MAD choosing the steps, 2 runs (75 atoms): 809 to 817 s each on 16 vCPUs (AMD EPYC, Intel Xeon).", "rev-vdW-DF2 relaxation of a slab in our DFT code (64 atoms): 22 s on 16 vCPUs (AMD EPYC).", "rev-vdW-DF2 single point on a slab in our DFT code, with a search for lower electronic states, 3 runs (64 to 75 atoms): 15 to 615 s each on 16 vCPUs (AMD EPYC, Intel Xeon).", "r²SCAN+rVV10 single point on a slab in our DFT code, with a search for lower electronic states, 2 runs (64 to 75 atoms): 202 to 269 s each on 16 vCPUs (Intel Xeon).", "optB88-vdW single point on a slab in our DFT code, with a search for lower electronic states, 2 runs (64 to 75 atoms): 29 to 42 s each on 16 vCPUs (AMD EPYC).", "RPBE single point on a slab in our DFT code, with a search for lower electronic states, 2 runs (64 to 75 atoms): 24 to 29 s each on 16 vCPUs (AMD EPYC).", "searches for saddles and their ends with a learned potential, and not DFT (75 atoms): 32 s on one shared H100.", "rev-vdW-DF2 force constants of an adsorbate by finite differences in our DFT code, 2 runs (75 atoms): 400 to 752 s each on 16 vCPUs (AMD EPYC, Intel Xeon)."]}